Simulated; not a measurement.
{"formula": "NaMn3(CO3)4", "space_group": "R32", "property": "relaxed structure and formation energy", "method": {"name": "r²SCAN+U (U = 1.7 eV on Mn)", "program": "dft", "known_error": "On oxides and halides with a U in our tests, it missed measured formation enthalpies by 0.03 eV per atom and volumes by 1% on average. Its competing phases and elements may have used any of our builds. Put on one zero, their energies agreed within 0.13 meV per atom in nine of ten, but about one magnetic run in fifty ended in another state."}, "notes": ["A learned potential took the relaxation's first steps, and DFT finished it. No distortion of lower symmetry was looked for, except any that an order of spins or orbitals brings, so the crystal may be unstable against one.", "The hull is built from a list of measured and predicted phases of these elements, in the same method. Most of those were relaxed by a learned potential and then loosely by DFT, which in a few left the potential's cell as it was.", "The energies of the metals with a U, and of O₂, F₂ and Cl₂, each have a shift that is fitted to measured formation enthalpies.", "The states at the Fermi level are averaged over about 0.1 eV.", "A label such as C1 counts that element's sites, in the structure's order.", "The formation energy is relative to bcc Na, Mn's fitted energy, graphite and O₂'s fitted energy.", "Our list of phases has no other structure of this formula, so none was compared.", "r²SCAN+U can choose the wrong magnetic order, or give one to a crystal that really has none."], "caution": "Some of these results are doubtful; see the notes after them.", "structure": {"cell": {"a": 9.652, "c": 7.947}, "sites": [["Na", "3a", 0, 0, 0], ["Mn", "9d", 0.535, 0, 0], ["C", "3b", 0, 0, 0.5], ["C", "9e", 0.4624, 0, 0.5], ["O", "9e", 0.5973, 0, 0.5], ["O", "9e", 0.8672, 0, 0.5], ["O", "18f", 0.0006, 0.2007, 0.8103]], "relaxed_in": "r²SCAN+U (U = 1.7 eV on Mn)", "before_relaxation": {"source": "a calculated one from the Alexandria database", "space_group": "R32", "cell": {"a": 9.785, "c": 8.135}, "sites": [["Na", "3a", 0, 0, 0], ["Mn", "9d", 0.5344, 0, 0], ["C", "3b", 0, 0, 0.5], ["C", "9e", 0.4632, 0, 0.5], ["O", "9e", 0.5974, 0, 0.5], ["O", "9e", 0.8677, 0, 0.5], ["O", "18f", 0.002, 0.2013, 0.8099]]}}, "values": {"formation_energy_eV_per_atom": -1.815, "energy_above_hull_meV_per_atom": 19, "band_gap_eV": 0.0, "states_at_fermi_level_per_eV_per_atom": 0.25, "unenhanced_sommerfeld_coefficient_mJ_per_K2_per_mol_of_atoms": 0.6, "density_g_per_cm3": 3.32, "volume_Å3_per_atom": 10.69, "magnetic_order": "ferromagnetic", "kind_of_order_is_decided_in_this_method": false, "net_moment_μB_per_formula_unit": 14.0, "dimensions_of_bonding": 3, "is_polar": false, "nearest_neighbours_Å": {"C–O": 1.27, "Mn–O": 2.06, "Na–O": 2.45}, "neighbours": {"Na": "6 O at 2.45 Å [NaO₆ trigonal prism]", "Mn": "6 O (2 at 2.06 and 4 at 2.16 Å) [MnO₆ octahedron, angles 74 to 101°]", "C1 and C2": "3 O at 1.27 to 1.30 Å", "O1 and O2": "1 C at 1.28 to 1.30 Å and 2 Mn at 2.16 Å", "O3": "1 C at 1.27 Å, 1 Mn at 2.06 Å (C–O–Mn 134°) and 1 Na at 2.45 Å"}, "shortest_distances_of_other_pairs_Å": {"Mn–Mn": 3.44, "Na–Mn": 3.86}, "lowest_mixture_of_other_formulas": [{"formula": "MnCO3", "space_group": "R-3c", "share_of_atoms": 0.5, "formation_energy_eV_per_atom": -1.855, "structure_is_from": "the Materials Project"}, {"formula": "NaMn(CO3)2", "space_group": "P-1", "share_of_atoms": 0.5, "formation_energy_eV_per_atom": -1.811, "structure_is_by_analogy": true}], "energy_above_that_mixture_meV_per_atom": 19}, "notes_on_the_results": {"notes": ["Through its 6 O, Na shares corners with 6 Mn and 6 C. Through its 6 O, Mn shares edges with 2 Mn, and corners with 2 Na and 6 C. Through its 3 O, C1 shares corners with 6 Mn. Through its 3 O, C2 shares corners with 2 Na and 4 Mn.", "The relaxed crystal is itself among the listed phases, one from Alexandria.", "The magnetic order is undecided, since the lowest states are too close to rank with confidence.", "Occupations of the d shells' natural orbitals, out of 1 for each spin, with U = 1.7 eV on Mn: Mn, majority 1.00 × 3, 0.97, 0.86 and minority 0.11, 0.09, 0.03 × 3.", "The electrons with a U may settle in several states, and this is the lowest that a search found in this cell.", "Its Fermi level lies about 0.3 eV below a gap of about 3.3 eV, with 1 hole between them for every 20 atoms. A functional without exact exchange, or a high symmetry, can spread out a carrier that the real crystal traps.", "The crystal comes out as a metal with its U, which suits insulators: a U favours moments, and an order of charges or orbitals that would open a gap can be missed."]}, "run_times": {"relaxation_and_ground_state": ["The learned potential PET-OMat, first guess at the structure, which DFT may not use (20 atoms): 13 s on 4 vCPUs (AMD EPYC).", "r²SCAN+U single point, 7 runs (20 atoms, spin-polarised): from 11 s (3×3×3 k-mesh, light settings) to 27 s (128 k-points, light settings) on 4 vCPUs (Intel Xeon), summing to 2.4 min.", "r²SCAN+U single point, 12 runs (spin-polarised): from 15 s (40 atoms, 64 k-points, light settings) to 2.1 min (40 atoms, 256 k-points) on 16 vCPUs, summing to 7.5 min.", "r²SCAN+U search for the lowest filling of the orbitals, 2 runs (20 atoms, 3×3×3 k-mesh, spin-polarised, light settings): 19 to 20 s each on 4 vCPUs (Intel Xeon).", "r²SCAN+U relaxation, 3 runs (spin-polarised): from 21 s (20 atoms, 176 k-points, 7 steps) to 2.5 min (40 atoms, 108 k-points, 11 steps) on 16 vCPUs (AMD EPYC), summing to 5.1 min.", "r²SCAN+U single point with band energies, 2 runs (20 atoms, 8×8×8 k-mesh, spin-polarised): 38 s (bands at 164 k-points) and 50 s (bands at 56 k-points) on 16 vCPUs.", "Together these used 4.0 vCPU-hours."]}}